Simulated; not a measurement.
{"formula": "Pd7Bi2Se2", "space_group": "C2/m", "property": "Bader charges", "method": {"name": "r²SCAN, with Bader's analysis of the density", "program": "our DFT code", "known_error": "In our tests on over 100 crystals, our DFT code's and VASP's mean charges of an element differed by 0.01 e in the median, and by about 0.3 e at most, in perchlorates, where our DFT code's match a calculation with all the electrons."}, "notes": ["Sites are numbered by element in the order of the structure's list, and are given only where an element's atoms differ by 0.05 e or more.", "A Bader charge is not an oxidation state: in a salt it's usually smaller, and in an alloy it also counts how the atoms share the space.", "Our own script averages the atoms' charges, and gives any maximum of the density on a bond between two like atoms of a non-metal or metalloid to those atoms.", "Electrons between the atoms, as in an electride, count as an atom's unless the density has a maximum there.", "The values leave out spin–orbit coupling."], "values": {"mean_charges_e": {"Pd": -0.12, "Bi": 0.64, "Se": -0.22}, "charges_of_unlike_sites_e": {"Pd1": -0.03, "Pd2": -0.14, "Pd3": -0.13}, "mean_basin_volumes_Å3": {"Pd": 17.5, "Bi": 23.7, "Se": 20.3}}, "structure": {"cell": {"a": 8.635, "b": 9.054, "c": 5.736, "beta": 110.06}, "sites": [["Pd", "2a", 0, 0, 0], ["Pd", "4i", 0.1755, 0, 0.508], ["Pd", "8j", 0.1703, 0.2525, 0.1783], ["Bi", "4h", 0, 0.2694, 0.5], ["Se", "4i", 0.2737, 0, 0.9746]], "relaxed_in": "r²SCAN", "starting_structure": "a calculated one from the Alexandria database"}, "ground_state": {"method": "r²SCAN", "program": "our DFT code", "energy_above_hull_meV_per_atom": 82, "magnetic_order": "none"}, "run_times": {"this_property": ["Our DFT code, r²SCAN single point with Bader charges (11 atoms, 432 k-points): 19 s on 16 vCPUs (Intel Xeon)."]}}